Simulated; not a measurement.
{"formula": "AgFeSe2", "space_group": "I-42d", "property": "relaxed structure and ground state", "method": {"name": "r²SCANh", "program": "dft", "in_general": "The crystal is relaxed with density functional theory in a plane-wave PAW code, using r²SCANh, a hybrid of r²SCAN with a tenth of exact exchange, with spin. DFT starts from a learned potential's guess (PET-MAD or PET-OMat) where that lies near the starting structure, and from the starting structure too where the guess goes far. A few collinear magnetic orders are tried wherever a moment survives, and the relaxation keeps the starting symmetry unless such an order lowers it. All this is at 0 K, for perfectly ordered crystals, without zero-point energy, spin–orbit coupling, a Hubbard U or long-range dispersion forces. Here r²SCAN relaxes each crystal first and searches its magnetic orders. r²SCANh then relaxes it again on a coarser k-mesh, and its energy is corrected to the usual mesh by the change that r²SCAN shows between the two. That leaves an error of about 2 meV per atom in an insulator, and up to 20 in a metal. Where both functionals give a crystal no moments and a gap of over 0.15 eV, and r²SCAN shows that the coarser mesh displaces its structure, that is corrected in the same way."}, "caution": "Some of these results are doubtful; see the notes after them.", "values": {"volume_Å3_per_atom": 24.25, "density_g_per_cm3": 5.51, "formation_energy_eV_per_atom": -0.393, "band_gap_eV": 1.53, "least_direct_gap_eV": 1.7, "magnetic_order": "antiferromagnetic", "net_spin_moment_μB_per_formula_unit": 0.0, "largest_atomic_spin_moment_μB": 3.64}, "structure": {"cell": {"a": 5.946, "c": 10.973}, "sites": [["Ag", "4a", 0, 0, 0], ["Fe", "4b", 0, 0, 0.5], ["Se", "8d", 0.2887, 0.25, 0.125]], "relaxed_in": "r²SCANh", "starting_structure": "a calculated one from the Alexandria database", "before_relaxation": {"space_group": "I-42d", "cell": {"a": 5.92, "c": 11.084}, "sites": [["Ag", "4a", 0, 0, 0], ["Fe", "4b", 0, 0, 0.5], ["Se", "8d", 0.2869, 0.25, 0.125]]}}, "notes_on_the_results": {"notes": ["Relaxed AgFeSe₂: space group I-42d, 8 atoms in the primitive cell, 24.25 Å³ per atom, 5.51 g/cm³", "Neighbours: Ag has 4 Se at 2.65 Å [AgSe₄ tetrahedron, angles 106 to 118°]. Fe has 4 Se at 2.38 Å [FeSe₄ tetrahedron]. Se has 2 Fe at 2.38 Å (116° apart) and 2 Ag at 2.65 Å.", "Formation energy: −0.393 eV per atom, from fcc Ag (space group Fm-3m), ferromagnetic bcc Fe (space group Im-3m) and trigonal Se (space group P3_121).", "Magnetism: antiferromagnetic, with no net moment. Spins are opposed in all of the Fe–Fe pairs at 4.05 Å. The spins form alternating (001) layers, 2.7 Å apart. The moments within atomic spheres, whose radii are about 0.4 of each atom's shortest bond and so grow with it, are Fe ±3.64 μB. r²SCAN searched the magnetic orders from 11 collinear starts, and its best with opposed spins was then relaxed in r²SCANh, as were parallel spins. In r²SCANh it lies 381 meV per Fe below them, give or take 80 on these k-meshes. Only one of the two has a gap, so they may differ in the state of their orbitals and not just in the coupling of their spins. So that difference isn't given as the energy between orders. In r²SCAN itself, the best order with opposed spins lies 432 meV per Fe below parallel spins. The parallel state has little or no gap there.", "r²SCAN had relaxed the crystal to 24.02 Å³ per atom.", "In our tests HSE06 gave gaps of over 1 eV to several magnetic chalcogenides of V to Ni that may really be metals. So this one's gap may be false too, and its energy and structure are less sure than usual.", "Band gap (r²SCANh): 1.53 eV, indirect, from the zone-boundary point k = (0.5, 0.5, 0) to the zone-boundary point k = (0, 0, 1). The least direct gap is 1.70 eV, at the zone-boundary point k = (0.5, 0.5, 0). On this structure r²SCAN's gap is 0.69 eV, and its least direct gap is 0.97 eV. Here k is in the reciprocal axes of the conventional cell."], "on_the_method": {"caveats": ["In our tests HSE06 gave gaps of over 1 eV to several magnetic chalcogenides of V to Ni that may really be metals. So this one's gap may be false too, and its energy and structure are less sure than usual."]}}, "run_times": {"this_calculation": ["The learned potential PET-OMat, first guess at the structure, which DFT may not use (8 atoms): 9 s on 4 vCPUs (AMD EPYC).", "r²SCAN single point, 16 runs (8 atoms): from 8 s (200 k-points, light settings) to 33 s (432 k-points, spin-polarised) on 4 vCPUs (AMD EPYC), summing to 3.8 min.", "r²SCAN single point, 4 runs (16 atoms, spin-polarised, light settings): from 16 s (100 k-points) to 37 s (108 k-points) on 16 vCPUs (AMD EPYC), summing to 94 s.", "r²SCAN relaxation, 2 runs (8 atoms, spin-polarised, 5 steps): 9 s (5×5×5 k-mesh) and 10 s (200 k-points) on 16 vCPUs (AMD EPYC).", "r²SCANh single point, 2 runs (8 atoms, spin-polarised): 46 s (32 k-points) and 67 s (75 k-points) on 16 vCPUs (Intel Xeon).", "PBEsol+U single point (8 atoms, 16 k-points, spin-polarised): 5 s on 4 vCPUs (AMD EPYC).", "r²SCANh single point, 3 runs (8 atoms, 75 k-points, spin-polarised): 2.6 to 5.5 min each on 16 vCPUs, summing to 11 min.", "PBEsol+U single point, 3 runs (8 atoms, 16 k-points, spin-polarised): 6 to 26 s each on 4 vCPUs (AMD EPYC), summing to 40 s.", "PBEsol+U search for the lowest filling of the orbitals (8 atoms, 16 k-points, spin-polarised, light settings): 98 s on 4 vCPUs (AMD EPYC).", "r²SCANh relaxation (8 atoms, 75 k-points, spin-polarised, 5 steps): 82 s on 16 vCPUs (AMD EPYC).", "r²SCANh relaxation (8 atoms, 75 k-points, spin-polarised, 4 steps): 8.7 min on 16 vCPUs (Intel Xeon).", "r²SCAN single point (8 atoms, 432 k-points, spin-polarised): 61 s on 4 vCPUs (AMD EPYC).", "r²SCAN single point with band energies (8 atoms, 200 k-points, bands at 98 k-points, spin-polarised): 51 s on 16 vCPUs (Intel Xeon).", "r²SCAN single point with band energies (8 atoms, 200 k-points, bands at 18 k-points, spin-polarised): 24 s on 4 vCPUs (AMD EPYC).", "r²SCANh single point with band energies (8 atoms, 32 k-points, bands at 3 k-points, spin-polarised): 1.7 min on 16 vCPUs (Intel Xeon).", "Together these used 7.8 vCPU-hours."]}}